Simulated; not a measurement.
{"fragment": "I", "formula": "I", "covered_by": "tmm*, 2 in the cell, or 2.1 a nm²", "abbreviations": {"tmm": "trimethylenemethane, C4H6"}, "face": "CsCl-type RuSi(110)", "about": "Part of a network of reactions for the thermal atomic layer deposition of RuSi on itself. The slab was cut from the crystal at rev-vdW-DF2's lattice (a = 2.931 Å), and is 6.3 Å thick, with its lowest 50% of atoms held and Ru and Si outermost. In rev-vdW-DF2 it had the lowest surface energy of 8 endings of 5 low-index faces that aren't polar, each in its smallest cell, at chemical potentials midway between those of the film's equilibria with its two neighbouring solids. In rev-vdW-DF2's tests of this slab with Cl, CO and an adatom, a finer k-mesh than the energies' moved an energy of adsorption by up to 0.03 eV (1.5%), a wider cell (where the site was the same) by 0.02 eV (1.1%), and more held layers by 0.04 eV (2.2%), where the percentages are of those energies' mean size. The film is taken to be this form of the crystal, though it may grow in another, or be amorphous.", "method": "Plane-wave PAW DFT in our DFT code. rev-vdW-DF2 made the structures and vibrations, from starts that learned potentials proposed, and r²SCAN+rVV10, optB88-vdW and RPBE are single points on those structures. optB88-vdW is close kin to rev-vdW-DF2, so their agreement shows little. RPBE has no dispersion, so it binds large fragments too weakly, to the slab and to each other. A star marks what is adsorbed. Energies are electronic, with no zero-point energy unless they say so. PET-MAD ran with D3 dispersion. The slab is Ru32Si32, with its lowest 32 atoms held, in a cell of 0.97 nm² by 22.5 Å, with a dipole correction. Its k-mesh is 2×2 shifted for structures and 3×3 for energies, which are extrapolated from a Gaussian smearing of 0.2 eV. Each energy had a search for lower electronic states. rev-vdW-DF2's also tested for a magnet, and the other methods have spin only where it found one. In a bond or a structure the slab's atoms are marked (s) and the layer's (l), and z is from the slab's highest atom under the layer alone. Atoms count as bonded within 1.22 times the sum of their covalent radii plus 0.1 Å, and hollows of different stacking aren't told apart. Wavenumbers are with the slab held still, so by the reduced mass the stretch of a bond to one of its atoms is too low, by up to about half where that atom is much the lighter. The layer is held still too, so the stretch of a heavy atom's bond to one of its light atoms can be several times too low. The layer's copies are spectators, and whatever the equation names is added to them. Every structure has that same count, which stay whole on the slab but are arranged anew, and its energy is taken against the layer alone, as its own search arranged it, which needn't be the lowest way. What is added can squeeze the spectators into the rest of a small cell, which can cost more than on a wide face at this coverage. Only a metal atom that is added, bare or in a complex, may bond to spectators, and not if one of its ligands is their like. Any other bond to one counts as another species, and so as another step. Whether such a layer would form, or last at a process's temperature, isn't tested here.", "the_layer_alone_in_rev-vdW-DF2": {"copies_by_their_bonds": {"C to 1 Ru (×2); C to 1 Si": 2}}, "known_errors": ["Against 9 binding energies of H, O and small molecules on Ru, Rh and Ir, derived from measurements, the mean absolute error was 0.33 eV (29% of the mean size) in rev-vdW-DF2, 0.49 (43%) in r²SCAN+rVV10, 0.33 (29%) in optB88-vdW and 0.29 (25%) in RPBE. In rev-vdW-DF2, all of them were too strong. RPBE's error is mostly that of NH₃ and two alkanes, which it binds too weakly or not at all. In rev-vdW-DF2, 7 differences between them of over 0.2 eV (0.61 on average) were 25% off, and 100% had the right sign. So rev-vdW-DF2 missed our pass mark (0.2 eV and 25%, with differences under 50% off and 85% right in sign). Trends between faces are barely tested. No measured case had a halogen, a precursor or a large ligand, or was on Mo or a compound.", "That check is of clean faces. Among spectators only two values were checked, water's binding among O on Ru and CO's barrier to burning among O on Rh (with 0.44 of a layer, against the measured 0.5), and the mean absolute error was 0.18 eV (20% of the mean size) in rev-vdW-DF2, 0.33 (37%) in r²SCAN+rVV10, 0.18 (21%) in optB88-vdW and 0.27 (30%) in RPBE. These are too few for a pass.", "A lower arrangement may exist. A fragment that is no step's reactant has seldom had such a start.", "Of 161 random states and tops on covered faces, a search twice as long from another seed found one lower by over 0.1 eV for 29 (18%), by 1.12 eV at most, and only a higher one for 25. It found one for 1 of the 2 that had none.", "In 14 random cases with no spin in the narrower cells, VASP's r²SCAN+rVV10 gave the saddles' heights over their two ends within 0.008 eV of this program's on average (1.0% of their mean size), and 0.04 eV at worst."], "search": "The learned potential PET-MAD relaxed 64 starts, and then 32 changes to the lowest. Some were set aside, as it bonded to a spectator (2 starts). Another learned potential relaxed the lowest again. DFT relaxed 5 of the proposed structures.", "reaction": "I(g) → I*", "its_energy_eV": {"covered": {"rev-vdW-DF2": -2.8, "r²SCAN+rVV10": -2.82, "optB88-vdW": -2.83, "RPBE": -2.04, "range": "0.79 eV, 30% of their mean size (0.03 eV without RPBE)", "signs": "agree"}, "clean": {"rev-vdW-DF2": -2.73, "r²SCAN+rVV10": -2.78, "optB88-vdW": -2.67, "RPBE": -2.12}}, "rise_from_the_clean_face_eV": {"rev-vdW-DF2": -0.07, "r²SCAN+rVV10": -0.04, "optB88-vdW": -0.16, "RPBE": 0.08, "range": "0.24 eV, of values near zero (0.12 eV without RPBE)", "signs": "differ, but only by RPBE's"}, "in_rev-vdW-DF2": {"bonded": "I to 2 Ru", "bonded_on_the_clean_face": "I to 2 Ru", "bonds_to_the_slab_Å": {"I1–Ru(s)": [2.78, 3.03]}, "bader_charge_e": -0.3, "work_function_eV": {"the_layer_alone": 4.26, "with_it": 4.43}, "wavenumbers_cm-1": "43 47 108", "to_the_nearest_spectators_Å": ["I1–H(l) 2.99", "I1–H(l) 2.99"], "structure_Å": "I1 0.00 0.00 2.15; Ru(s) 0.95 1.35 -0.39; Ru(s) -0.68 -0.97 -0.37; H(l) 0.04 2.96 2.55; H(l) 2.78 1.02 2.55"}, "run_times": ["a search for a fragment's layers with the learned potential PET-MAD (124 atoms): 1,858 s on 16 vCPUs (AMD EPYC).", "anneals by molecular dynamics, and relaxations with a learned potential, and not DFT (84 atoms): 142 s on one shared H100.", "relaxations with a learned potential, and not DFT, 2 runs (84 to 85 atoms): 1 s each on one shared H100.", "rev-vdW-DF2 relaxation of a slab in our DFT code, 10 runs (84 to 85 atoms): 51 to 203 s each on 16 vCPUs (AMD EPYC, Intel Xeon).", "rev-vdW-DF2 single point on a slab in our DFT code, with a search for lower electronic states, 4 runs (84 to 85 atoms): 29 to 465 s each on 16 vCPUs (AMD EPYC, Intel Xeon).", "a search for a fragment's poses with the learned potential PET-MAD (65 atoms): 45 s on 16 vCPUs (AMD EPYC).", "a search for a fragment's poses among spectators with the learned potential PET-MAD (85 atoms): 218 s on 16 vCPUs (AMD EPYC).", "r²SCAN+rVV10 single point on a slab in our DFT code, with a search for lower electronic states, 2 runs (84 to 85 atoms): 74 to 82 s each on 16 vCPUs (AMD EPYC).", "optB88-vdW single point on a slab in our DFT code, with a search for lower electronic states, 2 runs (84 to 85 atoms): 29 to 115 s each on 16 vCPUs (AMD EPYC, Intel Xeon).", "RPBE single point on a slab in our DFT code, with a search for lower electronic states, 2 runs (84 to 85 atoms): 22 to 23 s each on 16 vCPUs (AMD EPYC).", "rev-vdW-DF2 force constants of an adsorbate by finite differences in our DFT code (85 atoms): 54 s on 16 vCPUs (AMD EPYC)."]}